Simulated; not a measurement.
{"formula": "CrAsS3", "space_group": "Pnma", "property": "band gap", "method": {"name": "HSE06, without phonons or spin–orbit coupling", "program": "dft", "known_error": "In our tests on 44 magnetic insulators of 3d metals, HSE06 missed the measured gap, mostly an edge of absorption, by 0.7 eV on average, and was usually too wide."}, "notes": ["HSE06 can open a false gap in a magnetic chalcogenide, pnictide or intermetallic compound of V, Cr, Fe, Co or Ni that is really a metal, or make a real gap far too wide: in one of our tests three times the measured one.", "The remaining notes are on the crystal's structure and ground state.", "r²SCAN+rVV10 can choose the wrong magnetic order, or give one to a crystal that really has none."], "caution": "The crystal's structure or ground state is in some doubt; see the notes after the results.", "values": {"band_gap_eV": 1.76, "gap_type": "direct", "valence_top_at": "Γ", "conduction_bottom_at": "Γ", "least_direct_gap_eV": 1.76}, "structure": {"cell": {"a": 8.727, "b": 3.484, "c": 12.791}, "sites": [["Cr", "4c", 0.1461, 0.25, 0.0436], ["As", "4c", 0.05, 0.25, 0.6484], ["S", "4c", 0.006, 0.25, 0.887], ["S", "4c", 0.1729, 0.25, 0.4882], ["S", "4c", 0.2898, 0.25, 0.2061]], "relaxed_in": "r²SCAN+rVV10", "starting_structure": "a calculated one from the Alexandria database"}, "ground_state": {"method": "r²SCAN+rVV10", "program": "dft", "energy_above_hull_meV_per_atom": 2, "band_gap_eV": 1.05, "magnetic_order": "antiferromagnetic", "kind_of_order_is_decided_in_this_method": false}, "notes_on_the_results": {"notes": ["The remaining notes are on the crystal's structure and ground state.", "Against the structure on which the magnetic orders were first compared, the lowest one's relaxation strains the crystal by up to 2.1% and shifts atoms by up to 0.07 Å."]}, "run_times": {"this_property": ["HSE06 single point with band energies (20 atoms, 24 k-points, bands at 4 k-points, spin-polarised): 69 s on 16 vCPUs (AMD EPYC)."]}}